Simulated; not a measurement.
{"formula": "Eu3P6O6N8", "space_group": "P-3", "property": "refractive index and optical absorption", "method": {"name": "r²SCAN by independent particles, moved to HSE06's gap, without excitons, local fields, phonons or spin–orbit coupling", "program": "dft", "known_error": "We have no test on magnets, and in our tests on 54 other crystals with direct gaps over 1.2 eV, it missed the refractive index measured below the gap by 3% on average."}, "notes": ["The onsets share the error of HSE06's gap. In our tests on three rock-salt chalcogenides of divalent europium, HSE06's gap was 1 to 1.5 eV narrower than the measured one, and we have no test on its other compounds.", "The remaining notes are on the crystal's structure and ground state.", "r²SCAN can make the volume of a compound of divalent Eu 5% too small.", "r²SCAN puts europium's filled 4f states too high, so the real gap may be much wider than r²SCAN's.", "r²SCAN can choose the wrong magnetic order, or give one to a crystal that really has none."], "caution": "Some of these results are doubtful; see the notes after them.", "structure": {"cell": {"a": 7.306, "c": 6.002}, "sites": [["Eu", "1a", 0, 0, 0], ["Eu", "2d", "1/3", "2/3", 0.1183], ["P", "6g", 0.1762, 0.3982, 0.6107], ["O", "6g", 0.0739, 0.365, 0.8401], ["N", "2d", "1/3", "2/3", 0.5791], ["N", "6g", 0.028, 0.3302, 0.393]], "relaxed_in": "r²SCAN", "starting_structure": "a guess, made by putting other elements into another crystal's structure, and relaxing or resizing it with learned potentials"}, "values": {"refractive_index_at_long_wavelengths": 1.88, "electronic_permittivity": 3.53, "refractive_index_at_589_nm": 1.91, "refractive_index_at_589_nm_by_polarisation": {"across c": 1.9, "along c": 1.92}, "birefringence_at_long_wavelengths": 0.018, "birefringence_at_589_nm": 0.021, "abbe_number": 41, "onset_of_direct_absorption_at_1_per_μm_eV": 3.84, "onset_above_band_gap_eV": 0.26, "onset_of_direct_absorption_at_10_per_μm_eV": 4.76, "direct_absorption_at_589_nm_per_μm": 0, "efficiency_of_an_ideal_solar_cell_0.5_μm_thick_by_direct_absorption_percent": 0.2}, "ground_state": {"method": "r²SCAN", "program": "dft", "energy_above_hull_meV_per_atom": 0, "magnetic_order": "ferromagnetic", "kind_of_order_is_decided_in_this_method": false}, "notes_on_the_results": {"notes": ["Every transition is moved up by 2.27 eV, which makes the least direct gap 3.62 eV, as in HSE06. The band gap in HSE06 is 3.59 eV, and without phonons nothing is absorbed between the two.", "The transition across r²SCAN's least direct gap, at Γ, is forbidden or nearly so: its Kane energy 2|p|²/m is under 0.01 eV. No transition at that point up to 3.0 eV higher has a mean Kane energy of 1 eV.", "Some polarisation reaches 1 per μm at 3.78 eV, and at 3.88 eV all of them do, a spread of 0.10 eV. By axis, it is first reached at 3.88 eV across c and 3.78 eV along c.", "Up to 11 eV, the mean ε₂, smoothed, has peaks of 0.53 at 4.1 eV and 1.1 at 5.0 eV.", "The shift exceeds the gap that it corrects, so the strength of the absorption near the edge is uncertain. Where that absorption is strong, the index is uncertain too, even at long wavelengths. In a magnet one shift for all transitions is crude, and those within an ion's own shell, which colour many such crystals, are missing. r²SCAN misplaces the f levels of Eu, so the transitions from or to them are unreliable.", "The remaining notes are on the crystal's structure and ground state.", "The magnetic order is undecided, since the lowest states are too close to rank with confidence.", "The gap depends on the order: in r²SCAN and on the same k-points, another state, with opposed spins and no net moment, has a gap that is 0.12 eV wider."]}, "run_times": {"this_property": ["HSE06 single point with band energies (23 atoms, 36 k-points, bands at 1 k-point, spin-polarised): 3.0 min on 16 vCPUs (Intel Xeon).", "r²SCAN single point with independent-particle optics, 2 runs (23 atoms, 180 k-points, spin-polarised): 46 s (1 k-point for the optics, 65 empty bands) and 20 min (99 empty bands) on 16 vCPUs (Intel Xeon).", "Together these used 6.4 vCPU-hours."]}}